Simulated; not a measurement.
{"formula": "Pt2B", "space_group": "P2_1/c", "property": "relaxed structure and formation energy", "method": {"name": "r²SCAN", "program": "our DFT code", "known_error": "On alloys and other crystals with few anions or none in our tests, it missed measured formation enthalpies by 0.05 eV per atom and volumes by 1.5% on average. Its competing phases and elements may have used any of our builds. Put on one zero, their energies agreed within 0.13 meV per atom in nine of ten, but about one magnetic run in fifty ended in another state."}, "notes": ["A learned potential took the relaxation's first steps, and DFT finished it. No distortion of lower symmetry was looked for, except any that an order of spins or orbitals brings, so the crystal may be unstable against one.", "The values with spin–orbit coupling rest on a further run, with no atom moved. All the others leave it out. In our tests on six compounds, our DFT code and VASP differed by 0.01 eV per atom on average in the coupling's effect on the formation energy.", "The hull is built from a list of measured and predicted phases of these elements, in the same method. Most of those were relaxed by a learned potential and then loosely by DFT, which in a few left the potential's cell as it was.", "In our tests the cohesive energies of 22 transition metals missed by 0.4 eV per atom on average, and a compound carries its elements' errors in proportion.", "The states at the Fermi level are averaged over about 0.1 eV.", "A label such as Pt1 counts that element's sites, in the structure's order.", "The formation energy is relative to fcc Pt and α-rhombohedral B."], "values": {"formation_energy_eV_per_atom": -0.256, "energy_above_hull_meV_per_atom": 30, "cohesive_energy_eV_per_atom": 6.11, "band_gap_eV": 0.0, "states_at_fermi_level_per_eV_per_atom": 0.26, "unenhanced_sommerfeld_coefficient_mJ_per_K2_per_mol_of_atoms": 0.62, "density_g_per_cm3": 17.13, "volume_Å3_per_atom": 12.96, "magnetic_order": "none", "formation_energy_with_spin_orbit_eV_per_atom": -0.223, "band_gap_with_spin_orbit_eV": 0.0, "states_at_fermi_level_with_spin_orbit_per_eV_per_atom": 0.27, "dimensions_of_bonding": 3, "is_polar": false, "nearest_neighbours_Å": {"Pt–B": 2.17}, "neighbours": {"Pt1": "3 B (1 at 2.17, 1 at 2.25 and 1 at 2.28 Å) and 6 Pt at 2.74 to 2.85 Å", "Pt2": "4 B at 2.21 to 2.30 Å and 6 Pt at 2.68 to 2.77 Å [PtB₄ tetrahedron, angles 102 to 129°]", "B": "7 Pt at 2.17 to 2.30 Å"}, "lowest_mixture_of_other_formulas": [{"formula": "Pt3B2", "space_group": "R-3c", "share_of_atoms": 0.556, "formation_energy_eV_per_atom": -0.247, "structure_is_from": "Alexandria"}, {"formula": "Pt3B", "space_group": "P222_1", "share_of_atoms": 0.444, "formation_energy_eV_per_atom": -0.238, "structure_is_by_analogy": true}], "energy_above_that_mixture_meV_per_atom": -13}, "structure": {"cell": {"a": 5.455, "b": 5.321, "c": 5.477, "beta": 102.06}, "sites": [["Pt", "4e", 0.024, 0.2482, 0.4196], ["Pt", "4e", 0.4617, 0.7492, 0.5002], ["B", "4e", 0.2774, 0.0394, 0.7079]], "relaxed_in": "r²SCAN", "before_relaxation": {"source": "a calculated one from the Alexandria database", "space_group": "P2_1/c", "cell": {"a": 5.502, "b": 5.339, "c": 5.528, "beta": 102.58}, "sites": [["Pt", "4e", 0.0248, 0.2469, 0.4079], ["Pt", "4e", 0.4588, 0.7492, 0.4918], ["B", "4e", 0.279, 0.0426, 0.7051]]}}, "notes_on_the_results": {"notes": ["The crystal lies 30 meV per atom above another structure of this formula, one built by analogy with a form of Pd₂B, in space group Pnnm. That structure has a formation energy of −0.285 eV per atom and 13.1 Å³ per atom, and is listed with 6 atoms in its primitive cell. On its own mesh of k-points, that structure's gap is zero in r²SCAN.", "No lower state came from starting with parallel spins."]}, "run_times": {"relaxation_and_ground_state": ["The learned potential PET-MAD, first guess at the structure, which DFT may not use (12 atoms): 14 s on 4 vCPUs (AMD EPYC).", "Our DFT code, r²SCAN single point, 2 runs (12 atoms): 9 s (200 k-points, light settings) and 13 s (64 k-points, spin-polarised) on 4 vCPUs (AMD EPYC).", "Our DFT code, r²SCAN single point, 3 runs (12 atoms): from 7 s (200 k-points, spin-polarised, light settings) to 14 s (576 k-points) on 16 vCPUs (AMD EPYC), summing to 31 s.", "Our DFT code, r²SCAN relaxation, 2 runs (12 atoms): 13 s (240 k-points, 6 steps) and 17 s (576 k-points, 4 steps) on 16 vCPUs (AMD EPYC).", "Our DFT code, r²SCAN single point with band energies (12 atoms, 280 k-points, bands at 411 k-points): 15 s on 16 vCPUs (AMD EPYC).", "Our DFT code, r²SCAN single point with density of states (12 atoms, 126 k-points, 1,008-point k-mesh for the density of states): 9 s on 16 vCPUs (AMD EPYC).", "Our DFT code, r²SCAN+SOC single point with density of states (12 atoms, 126 k-points, 1,008-point k-mesh for the density of states): 51 s on 16 vCPUs (AMD EPYC).", "Together these used 39 vCPU-minutes."]}}